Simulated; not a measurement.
{"formula": "Ca2NbIr3", "space_group": "P6_3/mmc", "property": "electric field gradients and quadrupole couplings", "method": {"name": "r²SCAN", "program": "dft", "known_error": "These runs use's own PAW data, which differ from the ground state's."}, "notes": ["The gradients are for atoms at rest. Vzz is the tensor's principal value of largest size. A coupling is the size of eQVzz/h, for the isotope's tabulated quadrupole moment Q (Stone, IAEA, INDC(NDS)-0833, 2021).", "Spin–orbit coupling is left out, which can move the gradients at and beside Ir. In our tests it moved some heavy elements' by next to nothing, and Bi's in Bi₂Se₃ by over half."], "caution": "Some of these results are doubtful; see the notes after them.", "values": {"sites": {"Ca": {"Vzz_1e21_V_per_m2": 2.07, "asymmetry": 0.0, "isotope": "43Ca", "quadrupole_coupling_size_MHz": 2.04, "highest_NQR_line_MHz": 0.437}, "Nb": {"Vzz_1e21_V_per_m2": -14.5, "asymmetry": 0.0, "isotope": "93Nb", "quadrupole_coupling_size_MHz": 113, "highest_NQR_line_MHz": 18.8}, "Ir": {"Vzz_1e21_V_per_m2": 32.6, "asymmetry": 0.27, "Vzz_axis": "along c", "isotope": "191Ir", "quadrupole_coupling_size_MHz": 643, "highest_NQR_line_MHz": 325}}}, "structure": {"cell": {"a": 5.633, "c": 8.121}, "sites": [["Ca", "4f", "1/3", "2/3", 0.0701], ["Nb", "2a", 0, 0, 0], ["Ir", "6h", 0.8264, 0.6528, 0.25]], "relaxed_in": "r²SCAN", "starting_structure": "a guess, made by putting other elements into another crystal's structure, and relaxing or resizing it with learned potentials"}, "ground_state": {"method": "r²SCAN", "program": "dft", "energy_above_hull_meV_per_atom": 0, "magnetic_order": "none"}, "notes_on_the_results": {"notes": ["By Löwdin's projections in the DFT code, Ir's d orbitals hold 8.04 electrons, and dxy + dx²−y² − (dxz + dyz)/2 − dz² is −0.04, with z along the axis of Vzz. These counts move charge from anions to cations, so they compare only between sites with like neighbours, and to about 0.03 electron. A positive imbalance makes Vzz more positive, but uneven p orbitals, which aren't counted, often outweigh it.", "The gradient at Ir is less sure than the known error says.", "At Ca and Nb, a coarser mesh of k-points may change the gradient by up to a quarter, or by 0.04 × 10²¹ V/m² where it is small."]}, "run_times": {"this_property": ["r²SCAN single point with electric field gradients (12 atoms, 1,152 k-points): 97 s on 4 vCPUs (Intel Xeon).", "r²SCAN single point with electric field gradients on a coarser k-mesh as a check (12 atoms, 486 k-points): 14 s on 4 vCPUs (Intel Xeon).", "r²SCAN single point (12 atoms, 486 k-points): 30 s on 4 vCPUs (AMD EPYC).", "Together these used 9.4 vCPU-minutes."]}}